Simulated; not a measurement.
{"formula": "BaPdCuSi", "space_group": "R3m", "property": "optical response and colour of a metal", "method": {"name": "r²SCAN", "program": "dft", "known_error": "In our tests on 21 metals, its reflectance near 633 nm missed the measured one by 4 percentage points in the median, but by 19 to 28 in copper, TiN and AuAl₂, and in an earlier test by 38 in VN."}, "notes": ["The spectrum is that of independent particles, without local fields or spin–orbit coupling. The free electrons' damping isn't calculated, but taken as 0.1 eV. The transitions between bands are smeared by 0.1 eV, and their lifetimes, which would smooth peaks and dips, are left out.", "A reflectance is a flat surface's at normal incidence, and the colour is that of its mirror reflection in daylight. They and ε are means over polarisations. The film is free-standing and has that mean ε, and the sunlight is AM1.5G. The sphere is far smaller than the wavelength, and a value for a range is a mean over photon energy. The dip is the lowest clear local minimum from 390 to 750 nm, and its place is only rough.", "r²SCAN puts the filled d bands of Cu too high, so any transitions from them begin too low, in a true metal by some tenths of an eV.", "The lowest plasmon is taken as the first energy at which ε₁ rises through zero with an ε₂ under 2, or under 5 if that zero is sharp. The strongest peak of energy loss can lie far higher. Over 8 eV ε₁ often grazes zero, so the plasmon can be many eV wide, and another zero could have counted. Its energy hasn't been tested against measurement."], "values": {"unscreened_plasma_energy_of_free_electrons_eV": 5.04, "least_unscreened_plasma_energy_over_polarisations_eV": 1.34, "polarisation_of_plasmon_and_onset": "across c", "lowest_plasmon_eV": 10.92, "interband_onset_eV": null, "reflectance_percent": {"450 nm": 42, "550 nm": 58, "633 nm": 56, "650 nm": 55}, "permittivity_at_633_nm": {"ε1": -3.7, "ε2": 14}, "dip_in_reflectance": {"wavelength_nm": 390, "reflectance_percent": 24}, "interband_ε2": {"0.5 eV": 31, "0.75 eV": 23, "1 eV": 16, "1.25 eV": 8.5, "1.5 eV": 8.7, "2 eV": 13, "3 eV": 4.3, "5 eV": 5.0}, "plasmonic_quality_−ε1/ε2_at_633_nm": 0.27, "colour_CIELAB": {"L*": 80, "a*": -5, "b*": 15, "C*": 16}, "sunlight_absorbed_by_an_opaque_piece_percent": 41, "daylight_through_a_10_nm_film_percent": 42, "width_of_hyperbolic_range_eV": 0.48, "absorption_of_a_small_sphere_in_water_um2_per_um3": {"400 to 700 nm": 34, "700 to 1350 nm": 6.0}, "mean_interband_ε2_from_800_to_2500_nm": 16}, "structure": {"cell": {"a": 4.258, "c": 16.945}, "sites": [["Ba", "3a", 0, 0, 0], ["Pd", "3a", 0, 0, 0.1915], ["Cu", "3a", 0, 0, 0.8121], ["Si", "3a", 0, 0, 0.502]], "relaxed_in": "r²SCAN", "starting_structure": "a calculated one from the Alexandria database"}, "ground_state": {"method": "r²SCAN", "program": "dft", "energy_above_hull_meV_per_atom": 96, "magnetic_order": "none"}, "notes_on_the_results": {"notes": ["The free electrons' plasma energy is 5.04 eV (6.1 across c and 1.3 along c). The plasmon is given for light polarised across c, where the crystal conducts best. That polarisation's ε₁ first rises through zero at 3.04 eV, but with an ε₂ of 3.4 that is too damped to count as a plasmon. With such a loss a zero counts only if its width is under a fifth of its energy, and this one's width is 0.66 eV. The lowest zero that is sharp, or has little loss, is the plasmon at 10.92 eV.", "Up to 8 eV, the mean ε₂ of the transitions between bands has local peaks of 14 at 1.9 eV, 7.8 at 4.4 eV and 4.4 at 7.4 eV. For light polarised across c, the ε₂ of the transitions between bands is already over 1 at 0.3 eV, the lowest energy that is looked at, so no onset is given. A clear window, in which it stays under 1 just above the plasmon, is looked for only where the plasmon lies under 5 eV.", "At 633 nm, by axis, ε is −6.9 + 12i across c and 2.7 + 17i along c. Depending on the polarisation, it reflects 60% across c and 49% along c, a contrast of 11 points.", "Between 0.5 and 5 eV, a small sphere of it in water absorbs with its most prominent peak at 2.80 eV, where its cross-section for each volume is 57 μm² per μm³ and ε is −2.3 + 3.8i for the polarisation that absorbs most. By 5 eV that cross-section has risen further, to 94. The sphere's plasmon needs ε₁ near −3.5 and a small ε₂.", "From 1.09 eV to 1.57 eV the crystal is hyperbolic: ε₁ is negative for one polarisation and positive for another, and in both larger in size than ε₂. The loss matters least at 1.36 eV, where ε is −19 + 8.7i across c and 14 + 7.9i along c. Its lower end is set by the positive ε₁, and just beyond it ε is 9.0 + 9.2i along c. Its upper end is set by the positive ε₁, and just beyond it ε is 16 + 16i along c."]}, "run_times": {"this_property": ["r²SCAN single point with independent-particle optics (4 atoms, 700 k-points, 175-point k-mesh for the optics, 62 bands, k·p interpolation between the k-points): 41 s on 4 vCPUs (AMD EPYC)."]}}